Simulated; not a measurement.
{"fragment": "I", "formula": "I", "covered_by": "Si*, 20 in the cell, or 12.6 a nm²", "face": "MnP-type RhSi(011)", "about": "Part of a network of reactions for the thermal atomic layer deposition of RhSi on itself. The slab was cut from the crystal at rev-vdW-DF2's lattice (a = 5.570, b = 3.107, c = 6.393 Å), and is 7.0 Å thick, with its lowest 50% of atoms held and Si outermost. In rev-vdW-DF2 it had the lowest surface energy of 38 endings of 9 low-index faces that aren't polar, each in its smallest cell, at chemical potentials midway between those of the film's equilibria with its two neighbouring solids. In rev-vdW-DF2's tests of this slab with Cl, CO and an adatom, a finer k-mesh than the energies' moved an energy of adsorption by up to 0.02 eV (1.2%), and more held layers by 0.05 eV (3.8%), where the percentages are of those energies' mean size. The film is taken to be this form of the crystal, though it may grow in another, or be amorphous.", "method": "Plane-wave PAW DFT in our DFT code. rev-vdW-DF2 made the structures and vibrations, from starts that learned potentials proposed, and r²SCAN+rVV10, optB88-vdW and RPBE are single points on those structures. optB88-vdW is close kin to rev-vdW-DF2, so their agreement shows little. RPBE has no dispersion, so it binds large fragments too weakly, to the slab and to each other. A star marks what is adsorbed. Energies are electronic, with no zero-point energy unless they say so. PET-MAD ran with D3 dispersion. The slab is Rh48Si48, with its lowest 48 atoms held, in a cell of 1.58 nm² by 25 Å, with a dipole correction. Its k-mesh is 2×2 shifted for structures and 2×2 shifted for energies, which are extrapolated from a Gaussian smearing of 0.2 eV. Each energy had a search for lower electronic states. rev-vdW-DF2's also tested for a magnet, and the other methods have spin only where it found one. In a bond or a structure the slab's atoms are marked (s) and the layer's (l), and z is from the slab's highest atom under the layer alone. Atoms count as bonded within 1.22 times the sum of their covalent radii plus 0.1 Å, and hollows of different stacking aren't told apart. Wavenumbers are with the slab held still, so by the reduced mass the stretch of a bond to one of its atoms is too low, by up to about half where that atom is much the lighter. The layer is held still too, so the stretch of a heavy atom's bond to one of its light atoms can be several times too low. The layer serves as the surface. Its atoms stay near their places in the lowest arrangement found in which all touch the slab, and none of the slab's moves by over about 1.8 Å. Each energy is taken against that layer alone. Whatever the equation names is added to the whole layer. Whether such a layer would form, or last at a process's temperature, isn't tested here.", "the_layer_alone_in_rev-vdW-DF2": {"copies_by_their_bonds": {"Si to 2 Rh and 1 Si": 8, "Si to 1 Rh and 1 Si": 7, "Si to 1 Si": 3, "Si to 2 Rh": 1, "Si to 1 Rh and 2 Si": 1}, "contacts_of_bonding_length_between_copies": {"Si–Si": 27}}, "known_errors": ["Against 9 binding energies of H, O and small molecules on Ru, Rh and Ir, derived from measurements, the mean absolute error was 0.33 eV (29% of the mean size) in rev-vdW-DF2, 0.49 (43%) in r²SCAN+rVV10, 0.33 (29%) in optB88-vdW and 0.29 (25%) in RPBE. In rev-vdW-DF2, all of them were too strong. RPBE's error is mostly that of NH₃ and two alkanes, which it binds too weakly or not at all. In rev-vdW-DF2, 7 differences between them of over 0.2 eV (0.61 on average) were 25% off, and 100% had the right sign. So rev-vdW-DF2 missed our pass mark (0.2 eV and 25%, with differences under 50% off and 85% right in sign). Trends between faces are barely tested. No measured case had a halogen, a precursor or a large ligand, or was on Mo or a compound.", "That check is of clean faces. Among spectators only two values were checked, water's binding among O on Ru and CO's barrier to burning among O on Rh (with 0.44 of a layer, against the measured 0.5), and the mean absolute error was 0.18 eV (20% of the mean size) in rev-vdW-DF2, 0.33 (37%) in r²SCAN+rVV10, 0.18 (21%) in optB88-vdW and 0.27 (30%) in RPBE. These are too few for a pass.", "A lower arrangement may exist. A fragment that is no step's reactant has seldom had such a start.", "Of 161 random states and tops on covered faces, a search twice as long from another seed found one lower by over 0.1 eV for 29 (18%), by 1.12 eV at most, and only a higher one for 25. It found one for 1 of the 2 that had none.", "In 14 random cases with no spin in the narrower cells, VASP's r²SCAN+rVV10 gave the saddles' heights over their two ends within 0.008 eV of this program's on average (1.0% of their mean size), and 0.04 eV at worst."], "search": "The learned potential PET-MAD relaxed 32 starts. Another learned potential relaxed the lowest again, with more starts. DFT relaxed 2 of the proposed structures.", "reaction": "I(g) → I*", "its_energy_eV": {"covered": {"rev-vdW-DF2": -2.56, "r²SCAN+rVV10": -2.66, "optB88-vdW": -2.56, "RPBE": -2.09, "range": "0.57 eV, 23% of their mean size (0.10 eV without RPBE)", "signs": "agree"}, "clean": {"rev-vdW-DF2": -2.57, "r²SCAN+rVV10": -2.59, "optB88-vdW": -2.54, "RPBE": -1.91}}, "rise_from_the_clean_face_eV": {"rev-vdW-DF2": 0.01, "r²SCAN+rVV10": -0.06, "optB88-vdW": -0.02, "RPBE": -0.18, "range": "0.19 eV, of values near zero (0.07 eV without RPBE)", "signs": "too near zero to tell"}, "in_rev-vdW-DF2": {"bonded": "I to 1 Si", "bonded_on_the_clean_face": "I to 2 Rh and 1 Si", "bonds_to_the_slab_Å": {"I1–Si(l)": [2.52]}, "bader_charge_e": -0.45, "work_function_eV": {"the_layer_alone": 4.66, "with_it": 4.75}, "structure_Å": "I1 0.00 0.00 3.86; Si(l) -0.05 -1.16 1.63"}, "run_times": ["a search for a fragment's layers with the learned potential PET-MAD (132 atoms): 6,828 s on 16 vCPUs (AMD EPYC).", "anneals by molecular dynamics, and relaxations with a learned potential, and not DFT (116 atoms): 104 s on one shared H100.", "relaxations with a learned potential, and not DFT, 2 runs (116 to 117 atoms): 1 to 2 s each on one shared H100.", "rev-vdW-DF2 relaxation of a slab in our DFT code, 6 runs (116 to 117 atoms): 104 to 206 s each on 16 vCPUs (AMD EPYC, Intel Xeon).", "rev-vdW-DF2 single point on a slab in our DFT code, with a search for lower electronic states, 4 runs (116 to 117 atoms): 42 to 452 s each on 16 vCPUs (AMD EPYC, Intel Xeon).", "a search for a fragment's poses with the learned potential PET-MAD (117 atoms): 104 s on 16 vCPUs (Intel Xeon).", "r²SCAN+rVV10 single point on a slab in our DFT code, with a search for lower electronic states, 2 runs (116 to 117 atoms): 243 to 450 s each on 16 vCPUs (AMD EPYC, Intel Xeon).", "optB88-vdW single point on a slab in our DFT code, with a search for lower electronic states, 2 runs (116 to 117 atoms): 38 to 49 s each on 16 vCPUs (AMD EPYC).", "RPBE single point on a slab in our DFT code, with a search for lower electronic states, 2 runs (116 to 117 atoms): 31 to 36 s each on 16 vCPUs (AMD EPYC).", "rev-vdW-DF2 force constants of an adsorbate by finite differences in our DFT code (117 atoms): 397 s on 16 vCPUs (Intel Xeon)."]}